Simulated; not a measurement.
{"formula": "Sc6Pd7Al16", "space_group": "Fm-3m", "property": "surface energy and work function", "of": {"face": "(1 1 1)", "terminations": ["3 Sc, with 3 Al at 0.18 Å beneath it as cut", "3 Al, with Pd4Al2 at 0.86 Å beneath it as cut"]}, "method": {"name": "r²SCAN on a slab", "program": "dft", "known_error": "In our r²SCAN tests on four faces of Fe and Ni, work functions were 0.25 to 1.0 eV too low, and Fe's mean surface energy matched measurement; other magnets' are untested."}, "notes": ["The slab was started in the crystal's magnetic order, and no other was tried at the face.", "The surface stress is rough: in our test on one face of a metal, it went from 0.8 to 1.9 N/m with the mesh and the thickness.", "The cut breaks 18.0 Al–Al (2.76 to 2.98 Å), 18.0 Sc–Al (2.95 to 3.14 Å), 10.5 Pd–Al (2.53 to 2.72 Å) and 9.0 Sc–Pd (3.18 Å) bonds per nm², for the two new faces together.", "The slab's two sides differ, so its energy and stress are their means, and any pair of numbers is in the order of the terminations.", "The slab is bare and stoichiometric. A learned potential (PET-OMat) chose its cut and starting positions, from which r²SCAN relaxed it, with its middle held. A reconstruction may have been missed, and no other thickness was tried."], "caution": "The crystal's structure or ground state is in some doubt; see the notes after the results.", "values": {"mean_surface_energy_J_per_m2": 1.45, "work_function_eV": [3.58, 4.48], "mean_tensile_surface_stress_averaged_over_directions_N_per_m": 1.9, "outer_atoms_move_out_from_slab_middle_A": [{"Sc": -0.07}, {"Al": -0.16}]}, "structure": {"cell": {"a": 12.408}, "sites": [["Sc", "24e", 0.308, 0, 0], ["Pd", "4a", 0, 0, 0], ["Pd", "24d", 0, 0.25, 0.25], ["Al", "32f", 0.1202, 0.1202, 0.1202], ["Al", "32f", 0.3327, 0.3327, 0.3327]], "relaxed_in": "r²SCAN", "starting_structure": "a calculated one from the Materials Project", "slab": {"atoms": 58, "thickness_A": 14.3, "surface_cell": {"a": 8.77, "b": 8.77, "gamma": 120.0}}}, "ground_state": {"method": "r²SCAN", "program": "dft", "energy_above_hull_meV_per_atom": 6, "magnetic_order": "ferromagnetic", "kind_of_order_is_decided_in_this_method": false}, "notes_on_the_results": {"notes": ["The remaining notes are on the crystal's structure and ground state.", "The magnetic order is undecided, since the lowest states are too close to rank with confidence. DFT often gives a metal weak moments that the real one lacks, so this one's may not be real."]}, "run_times": {"this_property": ["The learned potential PET-OMat, first guess at the structure, which DFT may not use (29 atoms): 9 s on 4 vCPUs (AMD EPYC).", "The learned potential PET-OMat, screening and relaxations of candidate slabs, 4 runs: from 68 s (at most 96 atoms, 4 faces) to 2.4 min (at most 169 atoms, 3 faces) on 16 vCPUs, summing to 7.1 min.", "r²SCAN relaxation in a fixed cell (58 atoms, 25 k-points, spin-polarised, cell with vacuum, 5 steps): 3.5 min on 16 vCPUs (AMD EPYC).", "r²SCAN single point, 4 runs (spin-polarised): from 95 s (29 atoms, 490 k-points) to 6.7 min (58 atoms, 49 k-points, cell with vacuum) on 16 vCPUs, summing to 12 min.", "r²SCAN relaxation in a fixed cell, 3 runs (spin-polarised, cell with vacuum, 5 steps): from 2.4 min (58 atoms, 25 k-points) to 8.9 min (87 atoms, 15 k-points) on 16 vCPUs (AMD EPYC), summing to 16 min.", "r²SCAN single point, 3 runs (spin-polarised, cell with vacuum): from 2.5 min (58 atoms, 49 k-points) to 8.2 min (87 atoms, 35 k-points) on 16 vCPUs (AMD EPYC), summing to 18 min.", "Together these used 15 vCPU-hours.", "These runs were for 4 cuts of its faces together."]}}